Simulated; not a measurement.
{"formula": "Ag2Mg(SeO3)2", "space_group": "C2/m", "property": "spin–orbit splittings at the band edges", "method": {"name": "r²SCAN with spin–orbit coupling", "program": "dft", "known_error": "In our tests on 11 semiconductors with no atom heavier than tellurium, r²SCAN's split-off energies were typically 5% under the measured ones (in Carrier and Wei, arXiv:cond-mat/0403409), while its gaps are usually too narrow, and its spin splittings have had only one test against measurement (Sakano et al., arXiv:1205.3005)."}, "notes": ["The bands, and so the gap, were made self-consistent with spin–orbit coupling, with no atom moved.", "The crystal has an inversion, which with time reversal keeps every level twofold, so no band's spins are split.", "The remaining notes are on the crystal's structure and ground state.", "r²SCAN puts Cu's and Ag's filled d levels too high, so such a compound's gap is typically 0.8 to 1.5 eV too narrow, and can close."], "structure": {"cell": {"a": 8.417, "b": 5.568, "c": 6.634, "beta": 112.99}, "sites": [["Ag", "4i", 0.1791, 0, 0.6004], ["Mg", "2a", 0, 0, 0], ["Se", "4i", 0.4137, 0, 0.248], ["O", "4i", 0.2497, 0, 0.0043], ["O", "8j", 0.0478, 0.2628, 0.2495]], "relaxed_in": "r²SCAN", "starting_structure": "a calculated one from the Alexandria database"}, "values": {"r²SCAN_gap_without_the_coupling_eV": 2.65, "r²SCAN_gap_with_the_coupling_eV": 2.63, "valence_top_at": "Γ", "conduction_bottom_at": "Γ", "valence_spin_splitting_meV": 0, "valence_spin_splitting_coefficient_α_eV_Å": 0, "conduction_spin_splitting_meV": 0, "conduction_spin_splitting_coefficient_α_eV_Å": 0}, "ground_state": {"method": "r²SCAN", "program": "dft", "energy_above_hull_meV_per_atom": 78, "magnetic_order": "none"}, "notes_on_the_results": {"notes": ["Without the coupling, neither edge is a threefold level that lies clear of the other bands, so no split-off energy is given."]}, "run_times": {"this_property": ["r²SCAN+SOC single point with band energies (11 atoms, 75 k-points, with a search for the band edges over many further k-points): 8 s on 16 vCPUs (AMD EPYC)."]}}